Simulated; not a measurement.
{"formula": "MoPd6Sn", "space_group": "P4/mmm", "property": "orbital make-up of the electronic states", "method": {"name": "r²SCAN, with Löwdin's projections of the states", "program": "our DFT code", "known_error": "In our tests on 61 crystals, our DFT code and VASP agreed within 0.05 eV on a centre and 1 point on a share nine times in ten, but another choice of orbitals often changes a share by 10 to 60% of itself, and typically moves a centre by 0.1 eV, or by 0.3 for an early metal's d and 0.7 for a metal's p."}, "notes": ["Our DFT code projects the states on free atoms' orbitals, made orthogonal by Löwdin's method, and our own script averages over energy, so counts and shares are approximate.", "A shell's centre is the mean energy of the middle 80% of its filled states, over all its element's atoms, and its marks are the means around their 10% and 90% points. Its count includes its share of the bonds, so a formally empty shell has one too.", "Energies are from the Fermi level, and states are counted down to −12 eV, or −17 for Mo 4d, Sn 5s and Sn 5p. A shell may have gaps between its marks, so its centre is a mean and needn't be a level. Weight in a distant band can pull a mark far out, and the centre too.", "Densities of states are of both spins, and are converged to about 5%, except beside narrow peaks and in dips. Those at the Fermi level are averaged over about 0.1 eV, so beside a steep edge they take in its tail.", "The rest of the states lies in shells that aren't named, such as most elements' outer s, or in no orbital, as between the atoms. Most metals' empty p shells aren't projected on, so their neighbours' counts and shares take in part of that weight.", "These states are calculated without spin–orbit coupling, which would split Sn 5p.", "The remaining notes are on the crystal's structure and ground state.", "r²SCAN can give a metal moments that are too large, or that the real one lacks, and can choose the wrong order."], "structure": {"cell": {"a": 3.952, "c": 7.948}, "sites": [["Mo", "1a", 0, 0, 0], ["Pd", "1c", 0.5, 0.5, 0], ["Pd", "1d", 0.5, 0.5, 0.5], ["Pd", "4i", 0, 0.5, 0.2406], ["Sn", "1b", 0, 0, 0.5]], "relaxed_in": "r²SCAN", "starting_structure": "a calculated one from the Alexandria database"}, "values": {"filled_shells": {"Mo 4d": {"electrons_per_atom": 5.0, "centre_eV": -2.85, "lower_mark_eV": -5.4, "upper_mark_eV": -0.3}, "Pd 4d": {"electrons_per_atom": 9.3, "centre_eV": -3.29, "lower_mark_eV": -5.2, "upper_mark_eV": -1.3}, "Sn 5s": {"electrons_per_atom": 1.4, "centre_eV": -8.02, "lower_mark_eV": -9.9, "upper_mark_eV": -1.8}, "Sn 5p": {"electrons_per_atom": 2.5, "centre_eV": -4.34, "lower_mark_eV": -6.2, "upper_mark_eV": -0.9}}, "states_at_the_fermi_level_per_eV_per_atom": 0.55, "mean_states_per_eV_per_atom_in_ranges_from_the_fermi_level": {"−1.5 to 0 eV": 0.74, "−0.3 to 0 eV": 0.55, "0 to 0.3 eV": 0.58, "0 to 1.5 eV": 0.67}, "shares_at_the_fermi_level_percent": {"Pd 4d": 41, "Mo 4d": 38, "Sn 5p": 12, "Sn 5s": 1, "the rest": 8}, "states_at_the_fermi_level_per_eV_per_atom_of_its_element": {"Mo 4d": 1.64, "Pd 4d": 0.3, "Sn 5s": 0.029, "Sn 5p": 0.54}}, "ground_state": {"method": "r²SCAN", "program": "our DFT code", "energy_above_hull_meV_per_atom": 66, "magnetic_order": "ferromagnetic"}, "notes_on_the_results": {"notes": ["Within 1.5 eV of the Fermi level the density of states, per eV and atom and averaged over about 0.1 eV, is highest (1.12) at the lower end of that range. Within 1.5 eV of the Fermi level it is lowest (0.45) at the upper end of that range."]}, "run_times": {"this_property": ["Our DFT code, r²SCAN single point with density of states (8 atoms, 405 k-points, 2,601-point k-mesh for the density of states, spin-polarised): 32 s on 16 vCPUs (AMD EPYC)."]}}